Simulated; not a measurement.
{"formula": "C8H12N6O4", "space_group": "P2_1/c", "property": "Bader charges", "method": {"name": "r²SCAN+rVV10, with Bader's analysis of the density", "program": "our DFT code", "known_error": "In our tests on over 100 crystals, our DFT code's and VASP's mean charges of an element differed by 0.01 e in the median, and by about 0.3 e at most, in perchlorates, where our DFT code's match a calculation with all the electrons."}, "notes": ["Sites are numbered by element in the order of the structure's list, and are given only where an element's atoms differ by 0.05 e or more.", "A Bader charge is not an oxidation state: in a salt it's usually smaller, and in an alloy it also counts how the atoms share the space.", "Our own script averages the atoms' charges, and gives any maximum of the density on a bond between two like atoms of a non-metal or metalloid to those atoms.", "The remaining notes are on the crystal's structure and ground state.", "In a crystal of molecules, the gap in r²SCAN+rVV10 was typically 35 to 45% narrower than by G₀W₀ in our tests."], "structure": {"cell": {"a": 5.177, "b": 17.932, "c": 6.366, "beta": 110.11}, "sites": [["C", "4e", 0.1173, 0.2103, 0.1494], ["C", "4e", 0.1312, 0.0095, 0.5947], ["C", "4e", 0.2099, 0.6366, 0.5167], ["C", "4e", 0.3496, 0.5494, 0.1346], ["H", "4e", 0.0921, 0.0174, 0.7518], ["H", "4e", 0.1494, 0.6949, 0.9434], ["H", "4e", 0.2176, 0.0625, 0.5645], ["H", "4e", 0.3141, 0.2349, 0.2437], ["H", "4e", 0.2764, 0.0756, 0.1752], ["H", "4e", 0.3211, 0.5861, 0.5833], ["O", "4e", 0.3154, 0.6091, 0.0351], ["O", "4e", 0.4162, 0.0307, 0.2116], ["N", "4e", 0.0636, 0.1383, 0.1037], ["N", "4e", 0.1145, 0.7488, 0.4392], ["N", "4e", 0.3264, 0.7029, 0.5462]], "relaxed_in": "r²SCAN+rVV10", "starting_structure": "a measured one from the Crystallography Open Database"}, "values": {"mean_charges_e": {"C": 0.95, "H": 0.28, "O": -1.26, "N": -0.99}, "charges_of_unlike_sites_e": {"C1": 1.06, "C2": 0.01, "C3": 1.05, "C4": 1.68, "H1": 0.06, "H2": 0.55, "H3": 0.06, "H4": 0.21, "H5": 0.64, "H6": 0.16, "N1": -1.31, "N2": -0.9, "N3": -0.74}, "mean_basin_volumes_Å3": {"C": 7.5, "H": 4.6, "O": 16.7, "N": 14.6}}, "ground_state": {"method": "r²SCAN+rVV10", "program": "our DFT code", "energy_above_hull_meV_per_atom": 192, "magnetic_order": "none"}, "notes_on_the_results": {"notes": ["The basins leave out 3% of the cell, where the density is under 0.001 electrons per bohr³."]}, "run_times": {"this_property": ["Our DFT code, r²SCAN+rVV10 single point with Bader charges (60 atoms, 84 k-points): 65 s on 16 vCPUs (Intel Xeon)."]}}